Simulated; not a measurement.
{"formula": "RhTi2Te4", "space_group": "C2/m", "property": "orbital make-up of the electronic states", "method": {"name": "r²SCAN, with Löwdin's projections of the states", "program": "our DFT code", "known_error": "In our tests on 61 crystals, our DFT code and VASP agreed within 0.05 eV on a centre and 1 point on a share nine times in ten, but another choice of orbitals often changes a share by 10 to 60% of itself, and typically moves a centre by 0.1 eV, or by 0.3 for an early metal's d and 0.7 for a metal's p."}, "notes": ["Our DFT code projects the states on free atoms' orbitals, made orthogonal by Löwdin's method, and our own script averages over energy, so counts and shares are approximate.", "A shell's centre is the mean energy of the middle 80% of its filled states, over all its element's atoms, and its marks are the means around their 10% and 90% points. Its count includes its share of the bonds, so a formally empty shell has one too.", "Energies are from the Fermi level, and states are counted down to −12 eV, or −17 for Ti 3d, Te 5s and Te 5p. A shell may have gaps between its marks, so its centre is a mean and needn't be a level. Weight in a distant band can pull a mark far out, and the centre too.", "Densities of states are of both spins, and are converged to about 5%, except beside narrow peaks and in dips. Those at the Fermi level are averaged over about 0.1 eV, so beside a steep edge they take in its tail.", "The rest of the states lies in shells that aren't named, such as most elements' outer s, or in no orbital, as between the atoms. Most metals' empty p shells aren't projected on, so their neighbours' counts and shares take in part of that weight.", "These states are calculated without spin–orbit coupling, which would split Te 5p."], "caution": "The crystal's structure or ground state is in some doubt; see the notes after the results.", "structure": {"cell": {"a": 14.064, "b": 3.887, "c": 6.796, "beta": 117.07}, "sites": [["Rh", "2a", 0, 0, 0], ["Ti", "4i", 0.2543, 0, 0.2862], ["Te", "4i", 0.1085, 0, 0.4469], ["Te", "4i", 0.3709, 0, 0.0306]], "relaxed_in": "r²SCAN", "starting_structure": "a calculated one from the Open Quantum Materials Database"}, "values": {"filled_shells": {"Rh 4d": {"electrons_per_atom": 8.4, "centre_eV": -2.7, "lower_mark_eV": -4.8, "upper_mark_eV": -1.0}, "Ti 3d": {"electrons_per_atom": 2.9, "centre_eV": -1.98, "lower_mark_eV": -5.6, "upper_mark_eV": -0.3}, "Te 5s": {"electrons_per_atom": 1.8, "centre_eV": -11.87, "lower_mark_eV": -12.7, "upper_mark_eV": -9.4}, "Te 5p": {"electrons_per_atom": 4.3, "centre_eV": -3.6, "lower_mark_eV": -5.6, "upper_mark_eV": -1.5}}, "states_at_the_fermi_level_per_eV_per_atom": 0.47, "mean_states_per_eV_per_atom_in_ranges_from_the_fermi_level": {"−1.5 to 0 eV": 0.57, "−0.3 to 0 eV": 0.56, "0 to 0.3 eV": 0.51, "0 to 1.5 eV": 0.84}, "shares_at_the_fermi_level_percent": {"Ti 3d": 55, "Te 5p": 20, "Rh 4d": 19, "Te 5s": 2, "the rest": 3}, "states_at_the_fermi_level_per_eV_per_atom_of_its_element": {"Rh 4d": 0.64, "Ti 3d": 0.91, "Te 5s": 0.02, "Te 5p": 0.16}}, "ground_state": {"method": "r²SCAN", "program": "our DFT code", "energy_above_hull_meV_per_atom": 59, "magnetic_order": "antiferromagnetic"}, "notes_on_the_results": {"notes": ["Within 1.5 eV of the Fermi level the density of states, per eV and atom and averaged over about 0.1 eV, is highest (1.15) at +1.40 eV. Within 1.5 eV of the Fermi level it is lowest (0.30) at −0.75 eV.", "The remaining notes are on the crystal's structure and ground state.", "Only some starts reach its moments, and DFT often gives such a metal moments that the real one lacks, so this one's may not be real."]}, "run_times": {"this_property": ["Our DFT code, r²SCAN single point with density of states (14 atoms, 10×10×10 k-mesh, 18×18×18 k-mesh for the density of states, spin-polarised): 5.1 min on 16 vCPUs (AMD EPYC)."]}}